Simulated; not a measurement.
{"material": "K₀.₅Ag₀.₅NbO₃/La₀.₅Y₀.₅ScO₃ on K₀.₅Ag₀.₅NbO₃(001)", "family": "junctions of perovskite oxides", "design": {"substrate": "K0.5Ag0.5NbO3", "face": "001", "first": "K0.5Ag0.5NbO3", "second": "La0.5Y0.5ScO3"}, "junction": "K₀.₅Ag₀.₅NbO₃/La₀.₅Y₀.₅ScO₃ on K₀.₅Ag₀.₅NbO₃(001)", "structure": "perovskite", "substrate": "K₀.₅Ag₀.₅NbO₃", "face": "(001)", "method": {"program": "dft", "version": "0.2.0 for most permittivities and relaxations of superlattices", "settings": "PAW at 520 eV. Each layer is relaxed in r²SCAN as a strained bulk crystal. Its band edges are those of a dielectric-dependent hybrid, which is PBE0 with its share of exact exchange set once to the inverse of the layer's electronic permittivity in r²SCAN. r²SCAN adds the shifts from a finer k-mesh and from spin–orbit coupling. The potentials at the atoms of an r²SCAN superlattice line up the two layers, whose middles are held while the interfaces relax, and the barriers are the mean of its two interfaces'."}, "check_against_measurements": {"summary": "The barrier for holes was compared with five measured junctions (Schafranek et al., 2011; Treske et al., 2015; Baniecki et al., 2017; Kim et al., 2019; Hoffmann et al., 2026), which are too few for a verdict. Two of the five are photoemission values that their authors think 0.3 and 0.4 eV too small, and two more junctions were left out since laboratories disagree. Its mean error was 0.58 eV in a value, more than the measured values' mean size of 0.34 eV, and 0.43 eV in a change between two junctions, which beats predicting no change (0.73 eV) only through one of the five. Two barriers calculated as 1.1 eV were measured as 0.16 and 0.30 eV, and one calculated as −0.54 eV as 0.15 eV. HSE06, which hadn't been chosen beforehand, did better on the same five, with 0.37 eV in a value and 0.16 eV in a change. The barrier for electrons did worse than predicting no change, with a mean error of 1.2 eV on six junctions, whose values were derived from valence offsets and gaps, or from tunnelling fits that their authors call underestimates (Kim et al., 2017 and 2019; Cho et al., 2021). Alloys and the gaps are unchecked.", "properties": {"barrier for holes": {"bar": "missed, with too few cases, an error in a change of 0.43 eV, against a bar of 0.35 and 0.73 for predicting no change, and an error in a value of 0.58 eV, against a bar of 0.17", "least_change_taken_as_resolved": "0.75 eV"}}, "failed": {"barrier for electrons": "an error in a change of 0.83 eV, against a bar of 0.13 and 0.27 for predicting no change"}}, "warnings": "An alloy is one small ordered cell, the interfaces are undoped, and the atoms don't vibrate. Whether a layer could be grown, or would relax its strain, separate or take another structure, is untested. Each bulk layer keeps a centre of inversion, so a ferroelectric is calculated unpolarised. The superlattice's free planes can polarise. In five junctions with a titanate, barring their moves in the plane changed the r²SCAN line-up by up to 0.05 eV. Relaxed in the DFT code's r²SCAN, eleven alloys' lattice constants lay from 0.1% below to 0.8% above the interpolated ones, so an alloy's strains can be out by that much. Two B cations in equal amounts are in rock-salt order, whose gap may be far from a random alloy's. The layers share an AO plane at one interface and a BO₂ plane at the other, and the barriers are the mean of the two. Those planes leave no charge even where the cations' valences differ, so any electron gas is left out.", "definitions": "The barrier for electrons is the second layer's conduction edge less the first's, and that for holes is the first's valence edge less the second's. Of the four methods, the last is the result, and the only one that the check against measurements speaks of. The substrate only sets the lattice in the plane. Strain is positive under tension, against a lattice that in an alloy is interpolated linearly between calculated ones.", "barriers_from_the_first_layer_into_the_second_eV": {"r²SCAN": {"electrons": 2.605, "holes": 0.116}, "HSE06": {"electrons": 3.006, "holes": 0.123}, "dielectric-dependent hybrid": {"electrons": 3.119, "holes": 0.472}, "that hybrid with spin–orbit coupling": {"electrons": 3.135, "holes": 0.478}}, "calculated_alignment": "straddling (type I)", "layers": [{"material": "K₀.₅Ag₀.₅NbO₃", "is_an_ordered_model_of_an_alloy": true, "strains_along_the_cell_vectors_in_the_plane_percent": [0.0, 0.0], "principal_strains_in_the_plane_percent": [0.0, 0.0], "strain_along_the_growth_percent": 0.51, "mean_bonds_A": {"Nb–O": 1.986}, "mean_B_O_B_angles_degrees": {"in the plane": 175.0, "across the plane": 174.5}, "electronic_permittivity_r2scan": 6.21, "share_of_exact_exchange": 0.161, "orbitals_of_the_edges_r2scan": {"valence": {"O 2p": 0.817, "Ag 4d": 0.181}, "conduction": {"Nb 4d": 1.0}}, "gap_eV": {"r²SCAN": 1.863, "HSE06": 2.756, "dielectric-dependent hybrid": 2.758, "that hybrid with spin–orbit coupling": 2.731}, "structure_before_relaxing_A": {"symbols": ["O", "O", "O", "O", "O", "O", "O", "O", "O", "O", "O", "O", "Nb", "Nb", "Nb", "Nb", "K", "Ag", "K", "Ag"], "cell": [[5.603, 0.0, 0.0], [0.0, 5.603, 0.0], [0.0, 0.0, 7.924]], "positions": [[1.260675, 1.540825, -0.198096], [4.062175, 1.260675, 0.198096], [1.540825, 4.342325, -0.198096], [4.342325, 4.062175, 0.198096], [0.280156, 0.0, 1.981], [2.521344, 2.8015, 1.981], [1.260675, 1.540825, 4.160096], [4.062175, 1.260675, 3.763904], [1.540825, 4.342325, 4.160096], [4.342325, 4.062175, 3.763904], [-0.280156, 0.0, 5.943], [3.081656, 2.8015, 5.943], [0.0, 0.0, 0.0], [2.8015, 2.8015, 0.0], [0.0, 0.0, 3.962], [2.8015, 2.8015, 3.962], [2.8015, 0.0, 1.981], [0.0, 2.8015, 1.981], [2.8015, 0.0, 5.943], [0.0, 2.8015, 5.943]]}, "structure_after_relaxing_A": {"symbols": ["O", "O", "O", "O", "O", "O", "O", "O", "O", "O", "O", "O", "Nb", "Nb", "Nb", "Nb", "K", "Ag", "K", "Ag"], "cell": [[5.603, 0.0, 0.0], [0.0, 5.603, 0.0], [0.0, 0.0, 7.964309]], "positions": [[1.358058, 1.443508, 7.86889], [4.159883, 1.35847, 0.001757], [1.443117, 4.24453, 7.962552], [4.244942, 4.159492, 0.095419], [0.054377, 0.077967, 1.991077], [2.720238, 2.749438, 1.991077], [1.358058, 1.443508, 4.077573], [4.159883, 1.35847, 3.980398], [1.443117, 4.24453, 3.983911], [4.244942, 4.159492, 3.886736], [5.548623, -0.077967, 5.973231], [2.882762, 2.853562, 5.973231], [-0.0, -0.0, -0.0], [2.8015, 2.8015, -0.0], [-0.0, -0.0, 3.982154], [2.8015, 2.8015, 3.982154], [2.805236, -0.004388, 1.991077], [0.003071, 2.797601, 1.991077], [2.797764, 0.004388, 5.973231], [-0.003071, 2.805399, 5.973231]]}}, {"material": "La₀.₅Y₀.₅ScO₃", "is_an_ordered_model_of_an_alloy": true, "strains_along_the_cell_vectors_in_the_plane_percent": [-0.88, -0.88], "principal_strains_in_the_plane_percent": [-0.88, -0.88], "strain_along_the_growth_percent": 1.07, "mean_bonds_A": {"Sc–O": 2.097}, "mean_B_O_B_angles_degrees": {"in the plane": 144.6, "across the plane": 143.3}, "electronic_permittivity_r2scan": 4.5, "share_of_exact_exchange": 0.222, "orbitals_of_the_edges_r2scan": {"valence": {"O 2p": 0.953, "La 5p": 0.012, "La 5d": 0.012, "Y 4d": 0.014}, "conduction": {"O 2p": 0.039, "Sc 3d": 0.686, "La 5d": 0.104, "La 4f": 0.15, "Y 4d": 0.02}}, "gap_eV": {"r²SCAN": 4.584, "HSE06": 5.885, "dielectric-dependent hybrid": 6.349, "that hybrid with spin–orbit coupling": 6.344}, "structure_before_relaxing_A": {"symbols": ["O", "O", "O", "O", "O", "O", "O", "O", "O", "O", "O", "O", "Sc", "Sc", "Sc", "Sc", "La", "Y", "La", "Y"], "cell": [[5.603, 0.0, 0.0], [0.0, 5.603, 0.0], [0.0, 0.0, 8.037731]], "positions": [[1.260675, 1.540825, -0.200932], [4.062175, 1.260675, 0.200932], [1.540825, 4.342325, -0.200932], [4.342325, 4.062175, 0.200932], [0.280166, 0.0, 2.009433], [2.521334, 2.8015, 2.009433], [1.260675, 1.540825, 4.219798], [4.062175, 1.260675, 3.817934], [1.540825, 4.342325, 4.219798], [4.342325, 4.062175, 3.817934], [-0.280166, 0.0, 6.028299], [3.081666, 2.8015, 6.028299], [0.0, 0.0, 0.0], [2.8015, 2.8015, 0.0], [0.0, 0.0, 4.018866], [2.8015, 2.8015, 4.018866], [2.8015, 0.0, 2.009433], [0.0, 2.8015, 2.009433], [2.8015, 0.0, 6.028299], [0.0, 2.8015, 6.028299]]}, "structure_after_relaxing_A": {"symbols": ["O", "O", "O", "O", "O", "O", "O", "O", "O", "O", "O", "O", "Sc", "Sc", "Sc", "Sc", "La", "Y", "La", "Y"], "cell": [[5.603, 0.0, 0.0], [0.0, 5.603, 0.0], [0.0, 0.0, 8.080813]], "positions": [[1.09814, 1.710323, 7.550942], [3.932677, 1.132461, 0.440996], [1.670323, 4.470539, 7.639817], [4.50486, 3.892677, 0.529871], [0.544242, 0.307109, 2.020203], [2.100626, 2.950857, 2.020203], [1.09814, 1.710323, 4.570278], [3.932677, 1.132461, 3.59941], [1.670323, 4.470539, 4.481403], [4.50486, 3.892677, 3.510535], [5.058758, -0.307109, 6.06061], [3.502374, 2.652143, 6.06061], [0.0, -0.0, 0.0], [2.8015, 2.8015, 0.0], [0.0, -0.0, 4.040407], [2.8015, 2.8015, 4.040407], [2.855764, -0.255113, 2.020203], [-0.098191, 2.519596, 2.020203], [2.747236, 0.255113, 6.06061], [0.098191, 3.083404, 6.06061]]}}], "superlattice": {"thicknesses_A": {"K₀.₅Ag₀.₅NbO₃": 21.9, "La₀.₅Y₀.₅ScO₃": 26.3}, "atoms_held": [1, 3, 6, 8, 11, 14, 17, 20, 23, 26, 29, 31, 34, 36, 39, 42, 45, 48, 51, 53, 56, 59, 63, 66, 70, 73, 76, 79, 82, 85, 89, 92, 95, 98, 102, 105, 108, 111, 115, 118], "structure_before_relaxing_A": {"symbols": ["O", "O", "O", "O", "O", "O", "O", "O", "O", "O", "O", "O", "O", "O", "O", "O", "O", "O", "O", "O", "O", "O", "O", "O", "O", "O", "O", "O", "O", "O", "O", "O", "O", "Nb", "Nb", "Nb", "Nb", "Nb", "Nb", "Nb", "Nb", "Nb", "Nb", "Nb", "K", "K", "K", "Ag", "Ag", "Ag", "K", "K", "Ag", "Ag", "Ag", "O", "O", "O", "O", "O", "O", "O", "O", "O", "O", "O", "O", "O", "O", "O", "O", "O", "O", "O", "O", "O", "O", "O", "O", "O", "O", "O", "O", "O", "O", "O", "O", "O", "O", "O", "O", "O", "O", "O", "Sc", "Sc", "Sc", "Sc", "Sc", "Sc", "Sc", "Sc", "Sc", "Sc", "Sc", "Sc", "Sc", "La", "La", "La", "Y", "Y", "Y", "La", "La", "La", "La", "Y", "Y", "Y"], "cell": [[5.603, 0.0, 0.0], [0.0, 5.603, 0.0], [0.0, 0.0, 48.164492]], "positions": [[1.358058, 1.443508, 48.069073], [1.358058, 1.443508, 7.86889], [1.358058, 1.443508, 15.833199], [4.159883, 1.35847, 7.966066], [4.159883, 1.35847, 15.930375], [1.443117, 4.24453, 48.162735], [1.443117, 4.24453, 7.962552], [1.443117, 4.24453, 15.926861], [4.244942, 4.159492, 8.059728], [4.244942, 4.159492, 16.024037], [0.054377, 0.077967, 1.991077], [0.054377, 0.077967, 9.955386], [0.054377, 0.077967, 17.919695], [2.720238, 2.749438, 1.991077], [2.720238, 2.749438, 9.955386], [2.720238, 2.749438, 17.919695], [1.358058, 1.443508, 4.077573], [1.358058, 1.443508, 12.041882], [1.358058, 1.443508, 20.006191], [4.159883, 1.35847, 3.980398], [4.159883, 1.35847, 11.944707], [4.159883, 1.35847, 19.909016], [1.443117, 4.24453, 3.983911], [1.443117, 4.24453, 11.94822], [1.443117, 4.24453, 19.912529], [4.244942, 4.159492, 3.886736], [4.244942, 4.159492, 11.851045], [4.244942, 4.159492, 19.815354], [5.548623, 5.525033, 5.973231], [5.548623, 5.525033, 13.93754], [2.882762, 2.853562, 5.973231], [2.882762, 2.853562, 13.93754], [2.882762, 2.853562, 21.901849], [-0.0, -0.0, 0.0], [-0.0, -0.0, 7.964309], [-0.0, -0.0, 15.928618], [2.8015, 2.8015, 7.964309], [2.8015, 2.8015, 15.928618], [-0.0, -0.0, 3.982154], [-0.0, -0.0, 11.946463], [-0.0, -0.0, 19.910772], [2.8015, 2.8015, 3.982154], [2.8015, 2.8015, 11.946463], [2.8015, 2.8015, 19.910772], [2.805236, 5.598612, 1.991077], [2.805236, 5.598612, 9.955386], [2.805236, 5.598612, 17.919695], [0.003071, 2.797601, 1.991077], [0.003071, 2.797601, 9.955386], [0.003071, 2.797601, 17.919695], [2.797764, 0.004388, 5.973231], [2.797764, 0.004388, 13.93754], [5.599929, 2.805399, 5.973231], [5.599929, 2.805399, 13.93754], [5.599929, 2.805399, 21.901849], [1.09814, 1.710323, 23.392182], [1.09814, 1.710323, 31.472995], [1.09814, 1.710323, 39.553808], [3.932677, 1.132461, 24.363049], [3.932677, 1.132461, 32.443862], [3.932677, 1.132461, 40.524675], [3.932677, 1.132461, 0.440996], [1.670323, 4.470539, 23.481057], [1.670323, 4.470539, 31.56187], [1.670323, 4.470539, 39.642683], [4.50486, 3.892677, 24.451924], [4.50486, 3.892677, 32.532737], [4.50486, 3.892677, 40.61355], [4.50486, 3.892677, 0.529871], [0.544242, 0.307109, 25.942256], [0.544242, 0.307109, 34.023069], [0.544242, 0.307109, 42.103882], [2.100626, 2.950857, 25.942256], [2.100626, 2.950857, 34.023069], [2.100626, 2.950857, 42.103882], [1.09814, 1.710323, 28.492331], [1.09814, 1.710323, 36.573144], [1.09814, 1.710323, 44.653957], [3.932677, 1.132461, 27.521463], [3.932677, 1.132461, 35.602276], [3.932677, 1.132461, 43.683089], [1.670323, 4.470539, 28.403456], [1.670323, 4.470539, 36.484269], [1.670323, 4.470539, 44.565082], [4.50486, 3.892677, 27.432588], [4.50486, 3.892677, 35.513401], [4.50486, 3.892677, 43.594214], [5.058758, 5.295891, 21.90185], [5.058758, 5.295891, 29.982663], [5.058758, 5.295891, 38.063476], [5.058758, 5.295891, 46.144289], [3.502374, 2.652143, 29.982663], [3.502374, 2.652143, 38.063476], [3.502374, 2.652143, 46.144289], [-0.0, -0.0, 23.922053], [-0.0, -0.0, 32.002866], [-0.0, -0.0, 40.083679], [2.8015, 2.8015, 23.922053], [2.8015, 2.8015, 32.002866], [2.8015, 2.8015, 40.083679], [2.8015, 2.8015, -0.0], [-0.0, -0.0, 27.96246], [-0.0, -0.0, 36.043273], [-0.0, -0.0, 44.124086], [2.8015, 2.8015, 27.96246], [2.8015, 2.8015, 36.043273], [2.8015, 2.8015, 44.124086], [2.855764, 5.347887, 25.942256], [2.855764, 5.347887, 34.023069], [2.855764, 5.347887, 42.103882], [5.504809, 2.519596, 25.942256], [5.504809, 2.519596, 34.023069], [5.504809, 2.519596, 42.103882], [2.747236, 0.255113, 21.90185], [2.747236, 0.255113, 29.982663], [2.747236, 0.255113, 38.063476], [2.747236, 0.255113, 46.144289], [0.098191, 3.083404, 29.982663], [0.098191, 3.083404, 38.063476], [0.098191, 3.083404, 46.144289]]}, "structure_after_relaxing_A": {"symbols": ["O", "O", "O", "O", "O", "O", "O", "O", "O", "O", "O", "O", "O", "O", "O", "O", "O", "O", "O", "O", "O", "O", "O", "O", "O", "O", "O", "O", "O", "O", "O", "O", "O", "Nb", "Nb", "Nb", "Nb", "Nb", "Nb", "Nb", "Nb", "Nb", "Nb", "Nb", "K", "K", "K", "Ag", "Ag", "Ag", "K", "K", "Ag", "Ag", "Ag", "O", "O", "O", "O", "O", "O", "O", "O", "O", "O", "O", "O", "O", "O", "O", "O", "O", "O", "O", "O", "O", "O", "O", "O", "O", "O", "O", "O", "O", "O", "O", "O", "O", "O", "O", "O", "O", "O", "O", "Sc", "Sc", "Sc", "Sc", "Sc", "Sc", "Sc", "Sc", "Sc", "Sc", "Sc", "Sc", "Sc", "La", "La", "La", "Y", "Y", "Y", "La", "La", "La", "La", "Y", "Y", "Y"], "cell": [[5.603, 0.0, 0.0], [0.0, 5.603, 0.0], [0.0, 0.0, 48.164492]], "positions": [[1.158459, 1.530942, 47.62985], [1.358058, 1.443508, 7.86889], [1.293143, 1.491162, 15.758772], [4.159883, 1.35847, 7.966066], [4.100419, 1.330006, 15.952656], [1.567105, 4.388522, 47.692424], [1.443117, 4.24453, 7.962552], [1.435606, 4.273727, 15.909854], [4.244942, 4.159492, 8.059728], [4.231289, 4.152814, 16.059827], [0.20292, 0.155597, 1.950487], [0.054377, 0.077967, 9.955386], [0.132701, 0.137736, 17.919086], [2.528631, 2.734644, 2.059763], [2.720238, 2.749438, 9.955386], [2.560959, 2.714128, 17.905325], [1.272256, 1.506528, 4.185761], [1.358058, 1.443508, 12.041882], [1.316065, 1.46001, 20.193048], [4.093571, 1.28652, 3.938379], [4.159883, 1.35847, 11.944707], [4.018177, 1.15668, 19.868917], [1.475017, 4.315323, 4.028867], [1.443117, 4.24453, 11.94822], [1.673684, 4.393783, 20.068855], [4.289137, 4.121045, 3.819704], [4.244942, 4.159492, 11.851045], [4.436148, 3.972815, 19.534588], [5.515186, 5.499671, 5.980396], [5.548623, 5.525033, 13.93754], [2.897274, 2.858967, 5.982231], [2.882762, 2.853562, 13.93754], [3.190359, 2.83827, 21.793718], [-0.027, 0.017711, 0.053447], [0.0, 0.0, 7.964309], [0.111583, 0.012881, 15.916996], [2.8015, 2.8015, 7.964309], [2.912437, 2.794132, 15.930259], [0.130917, 0.010757, 4.040661], [0.0, 0.0, 11.946463], [-0.001655, 0.104549, 19.913197], [2.935793, 2.781366, 3.937877], [2.8015, 2.8015, 11.946463], [2.89989, 2.935923, 19.887669], [2.854292, 5.531003, 2.019844], [2.805236, 5.598612, 9.955386], [2.83127, 5.600894, 17.871286], [0.100158, 2.792408, 1.985718], [0.003071, 2.797601, 9.955386], [0.112376, 2.811418, 17.872601], [2.829283, 0.003192, 5.995192], [2.797764, 0.004388, 13.93754], [5.639083, 2.823245, 5.997261], [5.599929, 2.805399, 13.93754], [5.586536, 2.909455, 22.14499], [1.236549, 1.584789, 23.444502], [1.09814, 1.710323, 31.472995], [1.098101, 1.711256, 39.548391], [3.977576, 1.118216, 24.225017], [3.932677, 1.132461, 32.443862], [3.934337, 1.140056, 40.528418], [3.988245, 1.038144, 0.003015], [1.859846, 4.594602, 23.703885], [1.670323, 4.470539, 31.56187], [1.668238, 4.473916, 39.645928], [4.505554, 3.900183, 24.547716], [4.50486, 3.892677, 32.532737], [4.500456, 3.899792, 40.613654], [4.607079, 3.891866, 0.190502], [0.528714, 0.294929, 25.955317], [0.544242, 0.307109, 34.023069], [0.534508, 0.320007, 42.097318], [2.119523, 2.913473, 25.960486], [2.100626, 2.950857, 34.023069], [2.094579, 2.941874, 42.089307], [1.10974, 1.711925, 28.496423], [1.09814, 1.710323, 36.573144], [1.068048, 1.725923, 44.665425], [3.963485, 1.156205, 27.512129], [3.932677, 1.132461, 35.602276], [3.903917, 1.111374, 43.716517], [1.681805, 4.473571, 28.406346], [1.670323, 4.470539, 36.484269], [1.689177, 4.500691, 44.483475], [4.521926, 3.891871, 27.475756], [4.50486, 3.892677, 35.513401], [4.502003, 3.888037, 43.600509], [5.256074, 5.325918, 21.795186], [5.061767, 5.299937, 29.990417], [5.058758, 5.295891, 38.063476], [5.141264, 5.308454, 46.13784], [3.506061, 2.648413, 29.992468], [3.502374, 2.652143, 38.063476], [3.429401, 2.716618, 46.112793], [0.058972, -0.073603, 23.950997], [0.0, 0.0, 32.002866], [-0.003396, 0.006237, 40.07671], [2.780098, 2.805263, 23.962557], [2.8015, 2.8015, 32.002866], [2.799915, 2.801953, 40.077136], [2.857051, 2.822445, 0.01156], [0.009357, -0.001549, 27.972103], [0.0, 0.0, 36.043273], [0.008752, 0.00098, 44.097815], [2.815399, 2.80734, 27.974133], [2.8015, 2.8015, 36.043273], [2.772228, 2.79894, 44.110375], [2.87741, 5.365516, 25.924313], [2.855764, 5.347887, 34.023069], [2.850219, 5.343584, 42.100008], [5.517292, 2.510371, 25.985837], [5.504809, 2.519596, 34.023069], [5.499072, 2.530077, 42.098363], [2.772646, 0.239763, 22.014653], [2.749998, 0.255856, 29.986666], [2.747236, 0.255113, 38.063476], [2.766446, 0.224733, 46.094569], [0.09864, 3.084964, 29.978732], [0.098191, 3.083404, 38.063476], [0.042067, 3.068673, 46.18805]]}}, "run_times": ["r²SCAN relaxation of a strained layer in the DFT code, 4 runs (20 atoms): 39 to 124 s each on 16 vCPUs (AMD EPYC, Intel Xeon).", "r²SCAN bands and permittivity of a strained layer in the DFT code, 2 runs (20 atoms): 101 to 140 s each on 16 vCPUs (Intel Xeon).", "r²SCAN, HSE06, dielectric-dependent hybrid and spin–orbit levels of a strained layer in the DFT code, 2 runs (20 atoms): 230 to 316 s each on 16 vCPUs (AMD EPYC, Intel Xeon).", "r²SCAN relaxation of the superlattice (120 atoms): 375 s on 16 vCPUs (Intel Xeon)."]}